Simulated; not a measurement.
{"formula": "BaNd2CuO5", "space_group": "P4/mbm", "property": "the electronic and static permittivities, Born charges and optical vibrations at Γ", "method": {"name": "the dielectric response, starting from the crystal as relaxed in PBE", "program": "our DFT code", "run_in": "PBE", "as_run": ["Our DFT code calculated the response to a field and the vibrations at Γ by perturbation theory in PBE, for the relaxed crystal, in its magnetic order."], "by_quantity": ["birefringence: PBE, of the electrons alone, at long wavelengths; in size", "refractive index: PBE, of the electrons alone, at long wavelengths"], "in_general": "Perturbation theory gives the electronic permittivity and, except in most magnets, the Born charges. Where it can't take the ground state's functional, another stands in. Harmonic vibrations give the ions' part. Against measurements, r²SCAN's electronic permittivity was typically 5% off (HSE06's 2%), at worst 31% high or 66% low, and the top frequency 3%. Across 120 crystals, r²SCAN's static permittivity was typically 4% off below 20, and 21% above. Our DFT code gives the electrons' response and force constants. A repeat uses VASP. Our own scripts take slopes where runs give only forces or Berry phases, impose symmetry and sum rules, find the modes, and apply Gonze and Lee's formulas.", "caveats": ["In our tests r²SCAN's ε∞ was 7% above measurement in GaAs, but 29% in Cu₂O, whose band edge has d states.", "Our PAW files hold the 4f electrons of Nd in the core, as those of a trivalent ion, so its 4f moments and levels are left out unless a method treats that shell by name."]}, "notes": ["Our DFT code calculated the response to a field and the vibrations at Γ by perturbation theory in PBE, for the relaxed crystal, in its magnetic order."], "caution": "Some of these results are doubtful; see the notes after them.", "values": {"electronic_permittivity": 5.6, "static_permittivity": 26.4, "refractive_index": 2.366, "birefringence": 0.135, "lowest_optical_vibration_at_Γ_in_cm⁻¹": 74, "highest_vibration_at_Γ_without_the_longitudinal_shift_in_cm⁻¹": 614, "highest_vibration_at_Γ_with_the_longitudinal_shift_in_cm⁻¹": 614}, "structure": {"cell": {"a": 6.764, "c": 5.874}, "sites": [["Ba", "2a", 0, 0, 0], ["Nd", "4h", 0.1731, 0.6731, 0.5], ["Cu", "2d", 0, 0.5, 0], ["O", "2b", 0, 0, 0.5], ["O", "8k", 0.361, 0.861, 0.2425]], "relaxed_in": "PBE", "starting_structure": "a measured one from the Crystallography Open Database"}, "notes_on_the_results": {"notes": ["Electronic permittivity ε∞, with the ions held: 5.38 in the plane of a and b and 6.03 along c, with a mean of 5.60. Well below the gap and above the vibrations, the mean gives a refractive index of 2.366, and the birefringence is 0.135, with the higher index for a field along c. In PBE, whose gaps are usually too narrow, the least direct gap is only 0.97 eV, so the index and the figures that follow from it may be too large. In our tests r²SCAN's ε∞ was 7% above measurement in GaAs, but 29% in Cu₂O, whose band edge has d states.", "Born charges in e, as means over directions: Ba +2.82, Nd +4.12 (principal values +3.80, +3.80 and +4.75), Cu +1.38 (principal values +0.08, +1.64 and +2.43), O1 −2.71 (principal values −3.01, −3.01 and −2.10), O2 −2.43 (principal values −3.13, −2.09 and −2.09).", "Static permittivity, with the ions free and the cell held: 26.3 in the plane of a and b and 26.7 along c, with a mean of 26.4. Of the 20.8 that the ions add to the mean, 4.98 comes from the vibration at 136 cm⁻¹ (kinetic energy 61% Cu, 22% O and 14% Nd), 4.04 from that at 89 cm⁻¹ (71% Ba and 14% O) and 2.91 from that at 227 cm⁻¹ (65% O and 33% Cu). The lowest vibration that adds 0.1 or more is at 85 cm⁻¹ (73% Ba and 23% Nd), and adds 1.43. The polar vibrations' mean frequency, weighted by what each adds and taken over inverse squares, is 133 cm⁻¹.", "Optical vibrations at Γ, without the longitudinal shift, run from 74 to 614 cm⁻¹, and number 51. The lowest one's kinetic energy is 66% O and 34% Ba, and the highest one's 99% O. With the field that a long polar wave brings, the polar vibrations reach 598 cm⁻¹ at most, so the highest frequency is still the 614 of one that isn't polar."], "on_the_method": {"caveats": ["In PBE, whose gaps are usually too narrow, the least direct gap is only 0.97 eV, so the index and the figures that follow from it may be too large."]}}, "run_times": {"this_calculation": ["Our DFT code, PBE DFPT Γ-point phonons, permittivity and Born charges with their ground state (36 atoms, 75 k-points, 144-point k-mesh for the field's response in a reduced basis, spin-polarised): 20 min on 32 vCPUs (AMD EPYC)."]}}